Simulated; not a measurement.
{"formula": "La2ZnGe6", "space_group": "Cmce", "property": "electric field gradients and quadrupole couplings", "method": {"name": "r²SCAN", "program": "dft", "known_error": "In our tests on 74 crystals, 83 quadrupole couplings of various elements lay typically 10% from the measured ones, and within 25% four times in five, though small ones can be far off."}, "notes": ["The gradients are for atoms at rest. Vzz is the tensor's principal value of largest size. A coupling is the size of eQVzz/h, for the isotope's tabulated quadrupole moment Q (Stone, IAEA, INDC(NDS)-0833, 2021). A site's number counts its element's sites in the structure's order."], "caution": "Some of these results are doubtful; see the notes after them.", "values": {"sites": {"La": {"Vzz_1e21_V_per_m2": -3.99, "asymmetry": 0.57, "Vzz_axis": "at 41° to its shortest bond (to Ge)", "isotope": "139La", "quadrupole_coupling_size_MHz": 19.9, "highest_NQR_line_MHz": 4.11}, "Zn": {"Vzz_1e21_V_per_m2": 2.85, "asymmetry": 0.82, "isotope": "67Zn", "quadrupole_coupling_size_MHz": 8.4, "highest_NQR_line_MHz": 2.29}, "Ge1": {"Vzz_1e21_V_per_m2": -5.79, "asymmetry": 0.24, "isotope": "73Ge", "quadrupole_coupling_size_MHz": 27.4, "highest_NQR_line_MHz": 4.55}, "Ge2": {"Vzz_1e21_V_per_m2": -11.7, "asymmetry": 0.38, "isotope": "73Ge", "quadrupole_coupling_size_MHz": 55.5, "highest_NQR_line_MHz": 9.14}, "Ge3": {"Vzz_1e21_V_per_m2": -11.1, "asymmetry": 0.61, "isotope": "73Ge", "quadrupole_coupling_size_MHz": 52.8, "highest_NQR_line_MHz": 8.54}, "Ge4": {"Vzz_1e21_V_per_m2": -5.7, "asymmetry": 0.24, "isotope": "73Ge", "quadrupole_coupling_size_MHz": 27.0, "highest_NQR_line_MHz": 4.48}, "Ge5": {"Vzz_1e21_V_per_m2": -6.31, "asymmetry": 0.15, "isotope": "73Ge", "quadrupole_coupling_size_MHz": 29.9, "highest_NQR_line_MHz": 4.98}}}, "structure": {"cell": {"a": 8.781, "b": 8.298, "c": 21.606}, "sites": [["La", "16g", 0.2488, 0.1262, 0.0833], ["Zn", "8f", 0, 0.1236, 0.8497], ["Ge", "8f", 0, 0.0857, 0.3055], ["Ge", "8f", 0, 0.1215, 0.5379], ["Ge", "8f", 0, 0.1287, 0.9683], ["Ge", "8f", 0, 0.1661, 0.1949], ["Ge", "16g", 0.2128, 0.1243, 0.6949]], "relaxed_in": "r²SCAN", "starting_structure": "a guess, made by putting other elements into another crystal's structure, and relaxing or resizing it with learned potentials"}, "ground_state": {"method": "r²SCAN", "program": "dft", "energy_above_hull_meV_per_atom": 0, "magnetic_order": "none"}, "notes_on_the_results": {"notes": ["At Zn, Ge1, Ge2, Ge3, Ge4 and Ge5, a coarser mesh of k-points may change the gradient by up to a quarter, or by 0.04 × 10²¹ V/m² where it is small.", "Where the asymmetry is near 1, Vzz's sign and axis say little."]}, "run_times": {"this_property": ["r²SCAN single point with electric field gradients, 2 runs (36 atoms): 82 s (72 k-points) and 1.7 min (144 k-points) on 16 vCPUs (Intel Xeon)."]}}